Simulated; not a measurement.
{"formula": "Ag2SiTe2Se", "space_group": "Cmc2_1", "property": "dielectric response", "method": {"name": "r²SCAN perturbation theory for the field, and r²SCAN+rVV10 finite displacements for the vibrations, at 0 K", "program": "dft"}, "notes": ["In our tests on crystals that have gaps under 1.5 eV and no Pb or Bi, the electronic permittivity was up to 40% off.", "The indices and the reflectance, at normal incidence, hold well below the gap and above the vibrations, and the polarisability is by Clausius and Mossotti's relation. A single permittivity is a mean over directions, and the single index and the reflectance follow from the mean electronic permittivity. The principal indices are listed lowest first, and the birefringence is their spread.", "Tensors have x along a and y in the plane of a and b, and a Born tensor is that of the atom at its site's listed position, with a row for each direction of the field.", "The listed frequencies are harmonic, at Γ and transverse, with each degenerate set given once. Stability away from Γ wasn't calculated.", "The static permittivity is for a cell that keeps its shape, so it leaves out any part from a piezoelectric strain.", "The values leave out spin–orbit coupling.", "The remaining notes are on the crystal's structure and ground state.", "r²SCAN+rVV10 puts Cu's and Ag's filled d levels too high, so such a compound's gap is typically 0.6 to 1.1 eV too narrow, and can close."], "caution": "Some of these results are doubtful; see the notes after them.", "values": {"static_permittivity": 12.2, "electronic_permittivity": 9.71, "ionic_permittivity": 2.54, "refractive_index": 3.12, "principal_refractive_indices": [2.983, 3.126, 3.234], "birefringence": 0.251, "reflectance_below_the_gap": 0.264, "electronic_polarisability_Å3_per_formula_unit": 29.7, "static_permittivity_tensor": [[12.2, 0, 0], [0, 11.0, 0], [0, 0, 13.5]], "electronic_permittivity_tensor": [[9.77, 0, 0], [0, 8.9, 0], [0, 0, 10.5]], "born_charges_e": [{"site": "Ag", "mean": 1.12, "tensor": [[1.21, 0.02, -0.05], [0.12, 1.07, -0.01], [-0.15, 0.14, 1.09]]}, {"site": "Si", "mean": 2.9, "tensor": [[2.93, 0, 0], [0, 2.65, 0.65], [0, -0.53, 3.12]]}, {"site": "Te", "mean": -1.5, "tensor": [[-2.18, 0.42, 0.33], [0.52, -1.21, -0.24], [0.21, -0.05, -1.1]]}, {"site": "Se", "mean": -2.15, "tensor": [[-0.98, 0, 0], [0, -2.37, -1.26], [0, -1.22, -3.11]]}], "infrared_active_frequencies_cm-1": [25, 32, 40, 43, 54, 58, 85, 95, 107, 110, 123, 133, 138, 142, 142, 144, 152, 153, 171, 178, 277, 292, 350, 367, 378], "permittivity_that_each_adds": [0.08, 0.0, 0.06, 0.03, 0.07, 0.07, 0.4, 0.1, 0.13, 0.02, 0.01, 0.08, 0.14, 0.01, 0.04, 0.01, 0.07, 0.0, 0.02, 0.02, 0.63, 0.13, 0.0, 0.18, 0.26], "other_optical_frequencies_cm-1": [20, 33, 62, 96, 111, 138, 148, 383], "highest_polar_longitudinal_frequency_cm-1": 392}, "structure": {"cell": {"a": 13.035, "b": 7.463, "c": 6.873}, "sites": [["Ag", "8b", 0.1475, 0.1585, 0], ["Si", "4a", 0, 0.355, 0.4885], ["Te", "8b", 0.1591, 0.1973, 0.3965], ["Se", "4a", 0, 0.3593, 0.8442]], "relaxed_in": "r²SCAN+rVV10", "starting_structure": "a calculated one from the Alexandria database"}, "ground_state": {"method": "r²SCAN+rVV10", "program": "dft", "energy_above_hull_meV_per_atom": 69, "magnetic_order": "none"}, "notes_on_the_results": {"notes": ["The least direct gap is only 1.01 eV in r²SCAN+rVV10, whose gaps are usually too narrow, so the electronic permittivity and the figures that grow with it may be too large. In our tests r²SCAN's ε∞ was 7% above measurement in GaAs, but 29% in Cu₂O, whose band edge has d states.", "Of the 2.54 that the ions add to the mean permittivity, 0.63 comes from the vibration at 277 cm⁻¹ (kinetic energy 73% Si and 26% Se), 0.40 from that at 85 cm⁻¹ (73% Ag and 18% Te) and 0.26 from that at 378 cm⁻¹ (88% Si and 12% Te). The polar vibrations' mean frequency, weighted by what each adds and taken over inverse squares, is 109 cm⁻¹. That leaves out those under 40 cm⁻¹, which together add only 0.08.", "The lowest optical vibration's kinetic energy is 62% Ag and 32% Te, and the highest one's 89% Si and 11% Te.", "The lowest vibration at Γ, at 20 cm⁻¹, is too near zero to tell whether the crystal would distort."], "on_the_method": {"known_error": "In our tests against measurements, in r²SCAN, electronic permittivities over 5, in transition metals' compounds, were typically 16% too high (12 crystals), and static ones under 20 in those compounds were 13% off (10, mostly measured at room temperature)."}}, "run_times": {"this_property": ["r²SCAN+rVV10 finite-difference Γ-point phonons with their ground state (12 atoms, 72 k-points): 3.0 min on 16 vCPUs (AMD EPYC).", "r²SCAN DFPT permittivity and Born charges with their ground state (12 atoms, 72 k-points, 252-point k-mesh for the density and further k-points of its own for the field's response): 4.8 min on 16 vCPUs (AMD EPYC).", "Together these used 2.1 vCPU-hours."]}}